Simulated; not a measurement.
{"material": "amorphous Sn₅₅Zn₄₅ oxide", "family": "amorphous oxide semiconductors", "design": {"base": "Zn", "second": "Sn", "second_percent": 55, "third": null, "third_percent": 0, "fourth": null, "fourth_percent": 0}, "nominal_atomic_percent": {"O": 60.78, "Sn": 21.57, "Zn": 17.65}, "method": "One cell of this glass, which learned potentials quenched from the melt and DFT then relaxed. One cell's values scatter about the glass's. Springs kept the hot anions from pairing. So fast a quench leaves more disorder than a real glass has, and the composition may really crystallise or unmix. VASP then calculated the cells in r²SCAN+rVV10 at one k-point, without spin. A cell counts as relaxed if no force is over 0.15 eV/Å. A learned potential proposes how the ions follow a strain or a field, and directions in which it slides are pinned. That can leave one cell's modulus a fifth too high. The moduli are Voigt's averages, an upper bound. Neighbours are counted within 1.32 times the cation's usual distance to its three nearest anions, and their means are over the cations. The mean bond length averages each kind of bond's median. The formation energy is from the elements' crystals and molecules, whose runs had their own cutoff and k-meshes, with no correction. The electrons' responses are plain r²SCAN's. ε∞ is from our DFT code, by perturbation theory on a 3×3×3 mesh, with the cells as VASP had relaxed them. The ions' part of κ is VASP's, with Born charges from a finite field at one k-point. The spectrum is VASP's, of independent electrons on a 3×3×3 mesh, with the empty bands raised by HSE06's shift. Tauc's line is fitted where α is 30,000 to 200,000 per cm, and no gap is given where it ends well below the cells' lowest transitions. The index is at 633 nm, from our DFT code's ε∞, with that spectrum's dispersion.", "check_against_measurements": {"summary": "Against measurements on dense films and bulk glasses of oxides and oxynitrides, this method's mean error, and its root-mean-square error in a change, were: density 1% low and 5% (45 cases); Young's modulus 18% low and 21% (29 cases); index 1% high and 3% (34 cases); dielectric constant κ 3% low and 37% (76 cases); Tauc gap 13% low and 23% (31 cases, and 1 with no value). Over amorphous materials of all sorts, they were 1% high and 2% for 50 bond lengths, and 1% high and 13% for 53 coordination numbers. No formation energy or thermal conductivity was compared. Those cases had ε∞ from VASP's finite field at one k-point, so the index and κ with our DFT code's ε∞ haven't been compared with measurements.", "properties": {"density": {"bar": "met", "least_change_taken_as_resolved": "12%"}, "Young's modulus": {"bar": "missed, with an error in a change of 21% (23% among films), against a bar of 11% and 64% for predicting no change", "least_change_taken_as_resolved": "26%"}, "refractive index": {"bar": "missed, with an error in a change of 4.1% among films, against a bar of 3.5% and 19% for predicting no change", "least_change_taken_as_resolved": "7%"}, "dielectric constant κ": {"bar": "missed, with an error in a change of 37% (45% among films), against a bar of 15% and 90% for predicting no change", "least_change_taken_as_resolved": "57%"}, "mean bond length": {"bar": "missed, with an error in a change of 2.7% among films, against a bar of 2% and 22% for predicting no change", "least_change_taken_as_resolved": "4%"}, "mean coordination number": {"bar": "missed, with an error in a change of 13% (15% among films), against a bar of 10% and 69% for predicting no change", "least_change_taken_as_resolved": "17%"}}}, "atoms_in_the_cell": {"O": 62, "Sn": 22, "Zn": 18}, "density_g_per_cm3": 6.304, "youngs_modulus_gpa": 119.634, "mean_coordination": 5.25, "mean_bond_length_angstrom": 2.038, "formation_energy_ev_per_atom": -1.693, "static_dielectric_constant": 15.132, "refractive_index": 2.131, "bulk_modulus_gpa": 114.0, "shear_modulus_gpa": 45.142, "electronic_dielectric_constant": 4.299, "hse06_gap_between_levels_at_gamma_ev": 2.33, "failures": [], "structure_from_the_learned_potential": {"cubic_cell_side_angstrom": 10.821, "positions_angstrom": {"O": [[8.357, 3.564, 2.613], [6.387, 7.11, 6.357], [10.531, 9.845, 8.189], [0.723, 4.003, 5.55], [3.885, 2.304, 3.598], [0.939, 2.535, 2.757], [1.253, 1.026, 10.37], [10.566, 9.161, 0.113], [9.444, 7.287, 7.921], [5.919, 4.086, 10.386], [3.295, 2.976, 8.58], [7.933, 0.728, 9.217], [6.054, 9.988, 7.908], [5.5, 4.003, 2.484], [10.306, 6.836, 5.369], [0.478, 3.821, 0.478], [7.543, 9.787, 0.917], [9.712, 6.206, 10.321], [8.56, 4.482, 6.778], [3.816, 8.652, 5.804], [2.857, 10.65, 8.723], [2.46, 5.584, 9.202], [5.313, 8.303, 2.537], [1.472, 0.97, 5.108], [8.478, 9.807, 6.46], [8.919, 0.17, 3.386], [3.499, 3.31, 0.417], [6.248, 3.07, 7.706], [3.399, 10.199, 3.487], [9.525, 1.337, 5.732], [6.23, 4.443, 5.071], [2.469, 4.625, 3.441], [0.651, 9.357, 5.56], [3.451, 0.858, 1.023], [6.066, 9.77, 4.865], [7.155, 5.84, 8.652], [1.377, 8.076, 8.889], [0.595, 10.175, 2.62], [7.369, 7.27, 3.736], [10.27, 2.004, 8.19], [4.051, 8.055, 8.36], [7.249, 6.411, 0.869], [8.63, 3.601, 9.797], [4.545, 6.373, 10.601], [3.368, 3.639, 5.795], [6.553, 1.599, 4.804], [0.183, 4.694, 8.371], [7.488, 8.44, 9.424], [4.604, 5.258, 7.645], [9.82, 1.269, 0.911], [5.29, 1.164, 9.78], [4.957, 9.213, 10.742], [4.237, 6.378, 4.669], [1.664, 7.581, 3.425], [9.482, 8.15, 2.286], [6.85, 2.149, 0.833], [1.81, 6.516, 6.381], [4.136, 0.738, 6.274], [5.573, 0.453, 2.43], [1.604, 6.701, 0.654], [10.538, 5.553, 3.031], [2.426, 9.096, 0.599]], "Sn": [[0.207, 7.94, 6.934], [9.051, 5.266, 8.587], [9.236, 0.434, 7.596], [4.21, 9.832, 1.677], [4.187, 9.844, 7.383], [0.696, 8.209, 1.774], [0.704, 5.449, 10.197], [4.212, 4.616, 9.57], [3.09, 7.603, 10.057], [4.442, 4.472, 4.165], [1.093, 9.967, 9.615], [3.23, 1.48, 9.914], [4.871, 0.538, 4.381], [1.059, 5.906, 4.477], [5.599, 7.855, 4.616], [10.651, 0.079, 4.476], [4.951, 2.233, 1.618], [1.989, 2.73, 4.512], [6.509, 10.171, 9.884], [7.295, 8.056, 1.905], [6.919, 2.545, 9.561], [6.523, 5.05, 6.936]], "Zn": [[7.326, 3.181, 4.158], [7.706, 0.024, 4.977], [6.34, 6.893, 10.031], [4.52, 2.511, 7.017], [7.418, 8.407, 7.377], [1.865, 4.633, 7.26], [0.913, 0.996, 1.537], [2.084, 3.827, 1.649], [10.184, 2.354, 10.119], [2.33, 9.034, 4.565], [9.355, 8.077, 9.793], [7.047, 4.538, 1.281], [10.225, 3.844, 2.249], [10.028, 3.153, 6.566], [9.401, 10.201, 1.495], [9.209, 6.817, 3.825], [3.757, 6.828, 6.795], [8.273, 1.638, 2.021]]}}, "structure_relaxed_by_dft": {"cubic_cell_side_angstrom": 10.799, "positions_angstrom": {"O": [[8.347, 3.565, 2.637], [6.37, 7.094, 6.345], [10.518, 9.831, 8.158], [0.714, 3.992, 5.522], [3.879, 2.309, 3.594], [0.938, 2.521, 2.756], [1.234, 1.031, 10.335], [10.54, 9.142, 0.106], [9.417, 7.268, 7.91], [5.912, 4.081, 10.367], [3.279, 2.971, 8.551], [7.924, 0.726, 9.196], [6.046, 9.987, 7.89], [5.461, 4.024, 2.456], [10.268, 6.823, 5.353], [0.493, 3.806, 0.468], [7.51, 9.789, 0.918], [9.695, 6.181, 10.304], [8.536, 4.472, 6.746], [3.805, 8.63, 5.787], [2.853, 10.627, 8.702], [2.466, 5.578, 9.185], [5.291, 8.291, 2.525], [1.461, 0.963, 5.118], [8.466, 9.768, 6.448], [8.897, 0.162, 3.37], [3.488, 3.309, 0.404], [6.246, 3.061, 7.697], [3.384, 10.196, 3.485], [9.491, 1.336, 5.704], [6.204, 4.42, 5.067], [2.46, 4.62, 3.434], [0.638, 9.33, 5.544], [3.416, 0.866, 1.027], [6.05, 9.748, 4.847], [7.145, 5.828, 8.635], [1.379, 8.051, 8.856], [0.61, 10.145, 2.619], [7.335, 7.241, 3.73], [10.267, 1.992, 8.163], [4.047, 8.035, 8.344], [7.248, 6.405, 0.872], [8.631, 3.592, 9.766], [4.536, 6.358, 10.599], [3.353, 3.633, 5.796], [6.543, 1.595, 4.81], [0.195, 4.682, 8.336], [7.467, 8.425, 9.414], [4.592, 5.241, 7.633], [9.803, 1.282, 0.926], [5.274, 1.173, 9.789], [4.924, 9.204, 10.711], [4.22, 6.358, 4.66], [1.671, 7.558, 3.413], [9.448, 8.133, 2.274], [6.849, 2.16, 0.838], [1.802, 6.498, 6.367], [4.116, 0.737, 6.258], [5.557, 0.461, 2.416], [1.598, 6.687, 0.654], [10.523, 5.544, 3.003], [2.407, 9.086, 0.595]], "Sn": [[0.205, 7.911, 6.92], [9.039, 5.25, 8.561], [9.214, 0.434, 7.573], [4.183, 9.823, 1.673], [4.183, 9.821, 7.364], [0.683, 8.181, 1.775], [0.711, 5.435, 10.166], [4.206, 4.606, 9.555], [3.093, 7.594, 10.045], [4.43, 4.458, 4.147], [1.09, 9.942, 9.588], [3.21, 1.482, 9.889], [4.862, 0.546, 4.372], [1.053, 5.89, 4.47], [5.574, 7.837, 4.605], [10.63, 0.071, 4.459], [4.946, 2.242, 1.6], [1.984, 2.717, 4.506], [6.49, 10.157, 9.868], [7.277, 8.053, 1.905], [6.92, 2.543, 9.549], [6.506, 5.045, 6.921]], "Zn": [[7.364, 3.174, 4.207], [7.69, 0.009, 4.965], [6.322, 6.873, 10.013], [4.525, 2.499, 6.997], [7.411, 8.377, 7.37], [1.906, 4.584, 7.241], [0.937, 0.987, 1.536], [2.084, 3.844, 1.649], [10.183, 2.334, 10.099], [2.32, 9.017, 4.551], [9.324, 8.046, 9.794], [7.036, 4.547, 1.307], [10.207, 3.822, 2.232], [10.012, 3.152, 6.547], [9.38, 10.194, 1.462], [9.172, 6.781, 3.806], [3.744, 6.809, 6.779], [8.249, 1.631, 2.048]]}}, "run_times": ["melt and quench on the learned potential PET-MAD-S 1.6, 6 runs (102 atoms): 6,134 to 10,023 s each on 4 vCPUs (AMD EPYC, Intel Xeon).", "r²SCAN response to a field in our DFT code, 4 runs (102 atoms): 28 to 35 s each on one H100."]}